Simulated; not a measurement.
{"formula": "Mg2PdAu", "space_group": "P4/mmm", "property": "electric field gradients and quadrupole couplings", "method": {"name": "r²SCAN", "program": "our DFT code", "known_error": "These runs use's own PAW data, which differ from the ground state's."}, "notes": ["The gradients are for atoms at rest. Vzz is the tensor's principal value of largest size. A coupling is the size of eQVzz/h, for the isotope's tabulated quadrupole moment Q (Stone, IAEA, INDC(NDS)-0833, 2021).", "Spin–orbit coupling is left out, which can move the gradients at and beside Au. In our tests it moved some heavy elements' by next to nothing, and Bi's in Bi₂Se₃ by over half."], "caution": "Some of these results are doubtful; see the notes after them.", "structure": {"cell": {"a": 4.505, "c": 3.27}, "sites": [["Mg", "2e", 0, 0.5, 0.5], ["Pd", "1a", 0, 0, 0], ["Au", "1c", 0.5, 0.5, 0]], "relaxed_in": "r²SCAN", "starting_structure": "a calculated one from the Open Quantum Materials Database"}, "values": {"sites": {"Mg": {"Vzz_1e21_V_per_m2": -0.23, "asymmetry": 0.63, "isotope": "25Mg", "quadrupole_coupling_size_MHz": 1.12, "highest_NQR_line_MHz": 0.315}, "Pd": {"Vzz_1e21_V_per_m2": -1.37, "asymmetry": 0.0, "isotope": "105Pd", "quadrupole_coupling_size_MHz": 21.9, "highest_NQR_line_MHz": 6.58}, "Au": {"Vzz_1e21_V_per_m2": 9.12, "asymmetry": 0.0, "Vzz_axis": "along c", "isotope": "197Au", "quadrupole_coupling_size_MHz": 121, "highest_NQR_line_MHz": 60.3}}}, "ground_state": {"method": "r²SCAN", "program": "our DFT code", "energy_above_hull_meV_per_atom": 1, "magnetic_order": "none"}, "notes_on_the_results": {"notes": ["By Löwdin's projections in our DFT code, Au's d orbitals hold 9.83 electrons, and dxy + dx²−y² − (dxz + dyz)/2 − dz² is −0.01, with z along the axis of Vzz. These counts move charge from anions to cations, so they compare only between sites with like neighbours, and to about 0.03 electron. A positive imbalance makes Vzz more positive, but uneven p orbitals, which aren't counted, often outweigh it.", "The gradient at Pd is what is left of large parts that cancel. In our repeats of gradients over 0.3 × 10²¹ V/m² that passed our other checks, our DFT code's and VASP's sizes differed by over a quarter at 3 of 36 sites of Pd.", "The gradient at Au is less sure than the known error says. Those of linear gold(I) were 11 to 38% too small, and those of square-planar gold(III) up to 1.9 mm/s off, most of all where the measured one is near zero.", "At Mg and Pd, a coarser mesh of k-points may change the gradient by up to a quarter, or by 0.04 × 10²¹ V/m² where it is small."]}, "run_times": {"this_property": ["Our DFT code, r²SCAN single point with electric field gradients (4 atoms, 14,904 k-points): 1.7 min on 4 vCPUs (Intel Xeon).", "Our DFT code, r²SCAN single point with electric field gradients on a coarser k-mesh as a check (4 atoms, 5,746 k-points): 30 s on 4 vCPUs (AMD EPYC).", "Our DFT code, r²SCAN single point (4 atoms, 3,146 k-points): 33 s on 4 vCPUs (Intel Xeon).", "Together these used 11 vCPU-minutes."]}}